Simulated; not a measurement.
{"formula": "Mg3IrO6", "space_group": "R-3", "property": "lattice thermal conductivity", "of": {"temperature_K": 600}, "method": {"name": "the phonons' Boltzmann equation with three-phonon, four-phonon and isotope scattering but none by spins, and wave-like tunnelling between branches, on forces from r²SCAN", "program": "The DFT code, phono3py 4.13 and FourPhonon 1.3, with our own scripts for the force constants", "known_error": "In our test of r²SCAN near 300 K on 7 crystals with such strongly damped phonons, it was typically a factor of 1.4 from the measured value, and mostly too low. None of those was a metal or a magnet, or held hydrogen."}, "notes": ["The crystal is taken as perfectly ordered, and any mixing of its elements on one kind of site, as in a solid solution, would usually lower the conductivity, and greatly if their masses differ widely.", "The conductivity is a mean over directions, for the perfect lattice as it is at 0 K, whether or not that survives to this temperature.", "The force constants were fitted to the forces in 70 randomly displaced supercells, with Born charges found by perturbation theory with PBEsol+U, on the crystal as relaxed in that, with a U of 2.5 eV on Ir.", "The forces are those of the ferrimagnetic state that was calculated, at 0 K. Heat that the spins carry is left out, and so is their scattering of phonons. That scattering would lower the lattice's part, above all where the spins are disordered. In our test at 300 K, MnF₂, MnO and MnTe, and NiO and Fe₂O₃ with a U, came out at 0.7 to 1.4 times their measured conductivities, but Cr₂O₃ at 3.4 times.", "The strongest bonds set the cubic forces' share, which says little of a loosely held atom.", "The carriers' medians are weighted by the heat that each mode carries, and that of the free path needn't be the product of the other two. These medians follow whichever modes still carry the heat, so more scattering can raise them.", "Branches are counted from the lowest at each wavevector.", "The phonons' mesh has 375 wavevectors, and a listed mode's share of the heat is that of all its equivalent wavevectors together. The modes nearest Γ also stand for the longer waves that the mesh misses, so their shares, and those of the lowest frequencies, depend on the mesh.", "Tunnelling between branches is in the conductivity, and is left out of the shares of the heat and of the medians.", "The grains' walls are taken to scatter every phonon. The values by axis within one grain have the bulk crystal's tunnelling.", "An element's sites are numbered in the order in which the structure lists them.", "The heat capacity and the diffusivity too are the vibrations' alone.", "Wavevectors q are in the reciprocal axes of the conventional cell.", "The values leave out spin–orbit coupling.", "The remaining notes are on the crystal's structure and ground state.", "With spin–orbit coupling a gap in r²SCAN is usually too narrow, so it needn't be nearer the real one than the gap without.", "The magnetic orders were compared without spin–orbit coupling, which is strong on Ir, and can change which is lowest.", "r²SCAN can choose the wrong magnetic order, or give one to a crystal that really has none."], "caution": "Some of these results are doubtful; see the notes after them.", "values": {"conductivity_W_per_m_K": 2.9, "conductivity_by_axis_W_per_m_K": {"a": 3.0, "b": 3.0, "c": 2.7}, "isotopically_pure_conductivity_W_per_m_K": 2.9, "conductivity_in_100_nm_grains_W_per_m_K": 2.5, "conductivity_by_axis_within_one_100_nm_grain_W_per_m_K": {"a": 2.6, "b": 2.6, "c": 2.3}, "frequency_below_which_heat_is_carried_in_100_nm_grains_cm-1": {"50%": 74, "90%": 261}, "percent_of_heat_by_the_lowest_three_branches_in_100_nm_grains": 73, "lattice_thermal_diffusivity_mm2_per_s": 0.83, "isochoric_heat_capacity_MJ_per_m3_K": 3.53, "heat_carriers": {"median_free_path_nm": 17, "median_speed_km_per_s": 3.3, "median_lifetime_ps": 4.7, "percent_of_heat_capacity_that_carries_half_the_heat": 0.48}, "frequency_below_which_heat_is_carried_cm-1": {"50%": 69, "90%": 211}, "percent_of_heat_by_frequency_cm-1": {"0 to 50": 31, "50 to 100": 45, "100 to 150": 11, "150 to 200": 2, "200 to 250": 2, "250 to 300": 2, "300 to 350": 2, "over 350": 4}, "percent_of_heat_by_branch": {"1": 21, "2": 36, "3": 21, "4": 3, "5": 4, "6": 2, "7 to 60": 13}, "modes_that_carry_the_most_heat": [{"branch": 2, "at": "q = (1/5, 0, 0)", "equivalent_wavevectors": 6, "frequency_cm-1": 36, "speed_km_per_s": 3.9, "lifetime_ps": 25, "percent_of_heat": 10.8}, {"branch": 3, "at": "q = (1/5, 0, 0)", "equivalent_wavevectors": 6, "frequency_cm-1": 58, "speed_km_per_s": 6.1, "lifetime_ps": 5.2, "percent_of_heat": 5.6}, {"branch": 3, "at": "q = (0, 1/5, 1/5)", "equivalent_wavevectors": 6, "frequency_cm-1": 72, "speed_km_per_s": 6.1, "lifetime_ps": 4.9, "percent_of_heat": 4.2}, {"branch": 2, "at": "q = (0, 0, 1/5)", "equivalent_wavevectors": 2, "frequency_cm-1": 24, "speed_km_per_s": 3.6, "lifetime_ps": 31, "percent_of_heat": 2.8}, {"branch": 1, "at": "q = (0, 0, 1/5)", "equivalent_wavevectors": 2, "frequency_cm-1": 24, "speed_km_per_s": 3.6, "lifetime_ps": 31, "percent_of_heat": 2.8}, {"branch": 3, "at": "q = (1/5, 0, 1/5)", "equivalent_wavevectors": 6, "frequency_cm-1": 70, "speed_km_per_s": 6.0, "lifetime_ps": 3.3, "percent_of_heat": 2.7}, {"branch": 1, "at": "q = (1/5, 0, 1/5)", "equivalent_wavevectors": 6, "frequency_cm-1": 37, "speed_km_per_s": 3.3, "lifetime_ps": 10, "percent_of_heat": 2.7}, {"branch": 2, "at": "q = (1/5, 0, 1/5)", "equivalent_wavevectors": 6, "frequency_cm-1": 41, "speed_km_per_s": 3.8, "lifetime_ps": 7.0, "percent_of_heat": 2.3}], "heat_capacity_weighted_anharmonic_linewidth_percent_of_frequency": 5.7, "cubic_forces_at_classical_thermal_displacements_percent_of_harmonic": 22, "four_phonon_percent_of_heat_carrying_phonons_scattering": 9, "tunnelling_percent_of_conductivity": 28}, "structure": {"cell": {"a": 8.581, "c": 10.18}, "sites": [["Mg", "18f", 0.0423, 0.2676, 0.2072], ["Ir", "3a", 0, 0, 0], ["Ir", "3b", 0, 0, 0.5], ["O", "18f", 0.0239, 0.1867, 0.8837], ["O", "18f", 0.024, 0.2005, 0.3991]], "relaxed_in": "r²SCAN", "starting_structure": "a calculated one from the Alexandria database"}, "ground_state": {"method": "r²SCAN", "program": "dft", "energy_above_hull_meV_per_atom": 27, "magnetic_order": "ferrimagnetic"}, "notes_on_the_results": {"notes": ["The conductivity would be 8% higher without four-phonon scattering, and unchanged in the relaxation-time approximation.", "Our own correction for the longest sound waves, which phono3py's mesh samples poorly, gives 12% of the conductivity.", "Tunnelling isn't calculated again for the mean values without four-phonon scattering, with one isotope of each element and in grains, but is held at 0.81 W/(m K).", "By the fitted force constants, the lowest optical mode at Γ is 119 cm⁻¹, moving the atoms mostly perpendicular to c, with 76% of its kinetic energy on Ir (39% on Ir1 and 36% on Ir2), 14% on O and 11% on Mg; and the lowest mode of the waves that double the cell, at q = (1/2, 0, 1/2), is 85 cm⁻¹, with 63% of its kinetic energy on Ir (63% on Ir2), 20% on O (17% on O2) and 18% on Mg.", "At 600 K its phonons are strongly damped. Heat then also shifts their frequencies, which is left out, and can change the value by a third or more.", "A separate calculation of its harmonic spectrum, by frozen waves, found no imaginary mode at its own wavevectors.", "The remaining notes are on the crystal's structure and ground state.", "Its opposed Ir moments are equal, as in an antiferromagnet, and it counts as ferrimagnetic only because no symmetry relates their sites.", "Without a U, the gap in r²SCAN of a compound with moments on an open d shell can be several times too narrow."]}, "run_times": {"this_property": ["Drawing of randomly displaced supercells: 2 s on 4 vCPUs (AMD EPYC).", "r²SCAN single point, 74 runs (spin-polarised): from 14 s (60 atoms, 2×2×2 k-mesh) to 97 s (100 atoms, 18 k-points) on 16 vCPUs (AMD EPYC), summing to 36 min.", "PBEsol+U single point (20 atoms, 54 k-points, spin-polarised): 12 s on 4 vCPUs (AMD EPYC).", "PBEsol+U single point, 2 runs (20 atoms, spin-polarised): 7 s (196 k-points) and 9 s (6×6×6 k-mesh) on 16 vCPUs (AMD EPYC).", "PBEsol+U relaxation (20 atoms, 108 k-points, spin-polarised, 4 steps): 7 s on 16 vCPUs (AMD EPYC).", "PBEsol+U single point with band energies, 3 runs (20 atoms, 196 k-points, spin-polarised): from 8 s (bands at 7 k-points) to 15 s (bands at 114 k-points) on 16 vCPUs (AMD EPYC), summing to 32 s.", "PBEsol+U DFPT permittivity and Born charges with their ground state (20 atoms, 196 k-points, 448-point k-mesh for the field's response in a reduced basis, spin-polarised): 7.5 min on 32 vCPUs (AMD EPYC).", "phono3py and FourPhonon, phonon Boltzmann transport with three-phonon scattering and randomly sampled four-phonon processes, after a fit of force constants to given forces (20 atoms, 375 three-phonon q-points): 4.8 min on 16 vCPUs (AMD EPYC).", "Together these used 15 vCPU-hours."]}}